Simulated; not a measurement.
{"material": "amorphous Co₇₁B₂₂Zr₇", "nominal_atomic_percent": {"B": 22.0, "Co": 71.0, "Zr": 7.0}, "how_its_cells_were_made": "The learned potential PET-OMat-S 1.0 cooled 4 melts of about 100 atoms (starting temperature 2500 to 2800 K) at 70 to 76 K/ps, with its pressure corrected to DFT's, to 45% of their starting temperature, and then to 300 K in a few ps. VASP, in r²SCAN at one k-point, with collinear spin from a ferromagnetic start, then relaxed each glass's atoms and volume at 0 K. So fast a quench leaves more disorder than a real glass has, and the composition may really crystallise or unmix.", "cell": "Number 3 of 4. One cell's values scatter about the glass's.", "atoms_in_the_cell": {"B": 22, "Co": 70, "Zr": 7}, "structure": {"method": "A learned potential's quench, relaxed in r²SCAN by VASP.", "cubic_cell_side_angstrom": 10.084, "positions_angstrom": {"B": [[1.99, 2.1, 8.78], [6.36, 6.92, 0.19], [9.82, 7.36, 1.63], [7.77, 8.4, 3.26], [3.79, 9.39, 9.4], [6.6, 4.66, 2.85], [9.12, 3.89, 9.81], [5.54, 0.82, 1.55], [7.23, 3.49, 10.02], [9.17, 0.53, 5.67], [10.04, 3.82, 1.25], [0.11, 0.18, 0.32], [1.7, 4.91, 7.38], [6.75, 2.17, 7.08], [1.2, 6.13, 3.91], [8.44, 9.31, 4.63], [1.4, 1.8, 3.36], [8.3, 4.49, 3.49], [2.22, 9.03, 6.2], [2.65, 8.13, 0.31], [5.0, 5.31, 5.44], [4.59, 7.57, 7.78]], "Co": [[0.69, 3.0, 7.43], [4.32, 9.2, 3.54], [4.05, 8.42, 5.94], [9.26, 0.83, 3.58], [8.0, 5.94, 6.95], [9.96, 1.83, 9.29], [4.77, 2.27, 7.62], [5.18, 1.54, 3.49], [3.17, 5.77, 4.46], [1.19, 3.87, 9.72], [2.35, 7.89, 4.23], [0.98, 1.96, 1.4], [7.51, 5.4, 9.35], [6.77, 1.66, 9.18], [2.15, 0.4, 9.91], [5.74, 2.9, 1.51], [4.6, 7.66, 9.83], [6.45, 9.48, 0.32], [2.6, 2.1, 6.67], [4.86, 4.17, 3.67], [8.18, 7.51, 0.43], [5.41, 6.67, 3.86], [6.93, 0.1, 2.89], [2.66, 8.2, 8.19], [0.63, 8.3, 10.07], [3.17, 4.0, 8.33], [5.86, 6.88, 6.36], [4.67, 0.71, 5.62], [8.06, 4.3, 1.5], [9.26, 7.38, 8.44], [9.83, 7.69, 3.63], [8.43, 1.15, 7.44], [3.46, 5.3, 0.35], [9.42, 5.5, 4.81], [7.88, 7.28, 5.03], [3.86, 7.1, 2.12], [7.17, 0.9, 5.28], [3.19, 2.78, 0.3], [8.42, 8.82, 6.71], [5.32, 3.66, 9.42], [7.19, 2.74, 3.47], [4.1, 9.41, 1.3], [6.93, 5.06, 4.87], [5.62, 5.45, 1.26], [9.87, 5.84, 0.2], [4.61, 1.11, 9.82], [2.59, 0.28, 4.69], [8.11, 3.34, 8.19], [8.49, 9.63, 9.25], [3.77, 3.95, 6.07], [9.82, 3.14, 3.2], [6.19, 8.88, 4.84], [7.74, 6.44, 2.76], [9.95, 5.45, 2.52], [6.17, 4.37, 7.14], [3.36, 0.26, 7.64], [1.84, 6.21, 9.07], [3.3, 1.4, 2.17], [0.51, 9.35, 5.1], [1.38, 4.34, 5.36], [5.11, 5.79, 8.65], [9.85, 5.06, 7.99], [1.67, 6.81, 1.86], [6.87, 7.59, 8.45], [5.69, 2.82, 5.42], [3.12, 2.55, 4.39], [0.77, 1.77, 5.25], [8.91, 9.2, 1.72], [3.42, 6.09, 6.93], [6.09, 7.99, 2.0]], "Zr": [[5.97, 9.78, 7.63], [0.82, 7.0, 6.33], [0.63, 10.05, 7.71], [1.47, 9.47, 2.33], [2.26, 4.16, 2.44], [8.31, 1.64, 1.22], [8.67, 3.17, 5.66]]}}, "density": {"method": "The volume that VASP's r²SCAN gave after the learned potential's quench.", "known_error": "Against 31 measured amorphous metals it was 3% high on average, and its root-mean-square error in a change was 9%.", "g_per_cm3": 8.1}}